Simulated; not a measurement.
{"formula": "KEuBeF6", "space_group": "P2_1/m", "property": "band gap", "method": {"name": "HSE06, without phonons or spin–orbit coupling", "program": "dft", "known_error": "We have no test on trivalent europium, whose empty 4f level may set the gap, and in our tests on three chalcogenides of divalent europium, whose gaps start from 4f levels, HSE06 was 1 to 1.5 eV narrower than the measured gap."}, "notes": ["HSE06 with spin–orbit coupling isn't set up here for magnets.", "Spin–orbit coupling, which is left out, splits a partly filled f shell, and may change this gap markedly.", "Coordinates of k are in the reciprocal axes of the conventional cell.", "The remaining notes are on the crystal's structure and ground state.", "r²SCAN puts Eu's filled 4f levels too high, which narrows the gap of a compound of divalent Eu or closes it, and its volume can be 5% too small. It also binds trivalent Eu too weakly, by about 0.6 eV for each Eu atom beyond its usual error, in our test against measurement.", "r²SCAN can choose the wrong magnetic order, or give one to a crystal that really has none."], "caution": "The crystal's structure or ground state is in some doubt; see the notes after the results.", "structure": {"cell": {"a": 6.339, "b": 5.936, "c": 7.049, "beta": 112.49}, "sites": [["K", "2e", 0.0689, 0.25, 0.2083], ["Eu", "2e", 0.3855, 0.25, 0.8187], ["Be", "2e", 0.7652, 0.25, 0.533], ["F", "2e", 0.5434, 0.25, 0.5716], ["F", "2e", 0.977, 0.25, 0.7387], ["F", "4f", 0.225, 0.541, 0.5952], ["F", "4f", 0.3149, 0.5024, 0.038]], "relaxed_in": "r²SCAN", "starting_structure": "a guess, made by putting other elements into another crystal's structure, and relaxing or resizing it with learned potentials"}, "values": {"band_gap_eV": 5.41, "gap_type": "direct", "valence_top_at": "zone-boundary point k = (0.5, 0.5, 0)", "conduction_bottom_at": "zone-boundary point k = (0.5, 0.5, 0)", "least_direct_gap_eV": 5.41, "band_gap_with_spin_orbit_eV": null}, "ground_state": {"method": "r²SCAN", "program": "dft", "energy_above_hull_meV_per_atom": 0, "band_gap_eV": 1.02, "magnetic_order": "antiferromagnetic", "kind_of_order_is_decided_in_this_method": false}, "notes_on_the_results": {"notes": ["The conduction bands are as low at the zone-boundary point k = (0.5, 0.5, −0.5), to within 0.01 eV.", "The remaining notes are on the crystal's structure and ground state.", "Its Eu has a moment of about 6 μB, which marks it as trivalent, or nearly so. The real trivalent ion has no moment in its ground state, since its orbital moment, which is left out here, cancels its spin. r²SCAN also puts its one empty majority-spin 4f level at or just above the Fermi level, which closes any real gap or makes it far too narrow.", "The magnetic order is undecided, since the lowest states are too close to rank with confidence.", "The gap depends on the order: in r²SCAN and on the same k-points, another state, with a net moment of 6.0 μB per formula unit, has a gap that is 0.07 eV narrower."]}, "run_times": {"this_property": ["HSE06 single point with band energies (18 atoms, 30 k-points, bands at 9 k-points, spin-polarised): 30 s on 16 vCPUs (AMD EPYC)."]}}